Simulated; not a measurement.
{"step": "CH3CHCH2N(CH3)CH3* → CH3CHCHN(CH3)CH3* + H*", "face": "θ-CuAl₂(101)", "about": "Part of a network of reactions for the thermal atomic layer deposition of CuAl2 on itself. The slab was cut from the crystal at rev-vdW-DF2's lattice (a = 6.044, c = 4.870 Å), and is 6.3 Å thick, with its lowest 42% of atoms held and Al and Cu outermost. In rev-vdW-DF2 its surface energy is 20% above that of the lowest face that was tried, (001), at chemical potentials midway between those of the film's equilibria with its two neighbouring solids. In rev-vdW-DF2's tests of this slab with Cl, CO and an adatom, a finer k-mesh than the energies' moved an energy of adsorption by up to 0.03 eV (2.5%), a wider cell (where the site was the same) by 0.01 eV (1.1%), and more held layers by 0.11 eV (10.4%), where the percentages are of those energies' mean size. By rev-vdW-DF2's static energies this ending would take up more Al even at the film's Al-poor limit, so a lone fragment here binds to a face that would probably be partly covered. The film is taken to be this form of the crystal, though it may grow in another, or be amorphous.", "method": "Plane-wave PAW DFT in our DFT code. rev-vdW-DF2 made the structures and vibrations, from starts that learned potentials proposed, and r²SCAN+rVV10, optB88-vdW and RPBE are single points on those structures. optB88-vdW is close kin to rev-vdW-DF2, so their agreement shows little, and RPBE has no dispersion, so it binds large fragments too weakly. A star marks what is adsorbed. Each fragment is alone in its cell on a clean face, where a film that grows is crowded and rough. Energies are electronic, with no zero-point energy unless they say so. The slab is Al48Cu24, with its lowest 30 atoms held, in a cell of 1.41 nm² by 25 Å, with a dipole correction. Its k-mesh is 2×2 shifted for structures and 3×3 shifted for energies, which are extrapolated from a Gaussian smearing of 0.2 eV. Each energy had a search for lower electronic states. rev-vdW-DF2's also tested for a magnet, and the other methods have spin only where it found one. Wavenumbers are with the slab held still, so by the reduced mass the stretch of a bond to one of its atoms is too low, by up to about half where that atom is much the lighter. Reactants and products are each at their lowest found, and apart, from runs that aren't among those timed here. Atoms count as bonded within 1.22 times the sum of their covalent radii plus 0.1 Å, and hollows of different stacking aren't told apart.", "search": "The learned potential PET-MAD began 18 scans and 40 guesses with the bonds half made, and refined the lowest, which it also tried at 24 other places. Another learned potential climbed from 32 copies of the lowest tops. DFT tried 4 of the lowest paths, and a lower one may exist. Moves between sites and conformers are taken to be faster than the step. One calculator jumped between all these structures, which is the likely cause of any warning on its trajectory's energy.", "known_errors": ["Against 15 barriers of small molecules on Ru, Rh, Ir and NiAl, derived from measurements (three are those of functionals that match molecular beams, one of them RPBE), the mean absolute error was 0.41 eV (46% of the mean size) in rev-vdW-DF2, 0.50 (55%) in r²SCAN+rVV10, 0.35 (39%) in optB88-vdW and 0.16 (18%) in RPBE. On average rev-vdW-DF2 put the 7 from the gas 0.56 eV (77%) too low, the 5 splittings on the surface 0.29 eV (31%) too low and the 3 recombinations 0.28 eV (22%) too high. In rev-vdW-DF2, 29 differences between them of over 0.2 eV (0.87 on average) were 58% off, and 86% had the right sign. So rev-vdW-DF2 missed our pass mark (0.2 eV and 25%, with differences under 50% off and 85% right in sign). RPBE met it. Trends between faces are barely tested. No measured case had a halogen, a precursor or a large ligand, or was on Mo or a silicide.", "A random 162 steps were searched again on PET-MAD alone, about three times as hard and from another seed. In rev-vdW-DF2 its top was over 0.1 eV lower (about 14% of a typical barrier) in 24, and that much higher in 11. Only 10 of the lower ones were converged saddles that lead to the products, and those were at most 0.5 eV lower.", "As a test of the program alone, VASP made r²SCAN+rVV10 single points on the same structures for 1099 steps of smaller fragments without spin. Its barriers differed from our DFT code's by a mean 0.004 eV (0.6% of their mean size), and by at most 0.03."], "outcome": "The top is a saddle that was converged on DFT's forces, with a negative curvature along its mode. DFT relaxations from its two sides gave the structures before and after it. Those could stop at 0.05 eV/Å, so either may be a shelf and no true minimum.", "top_above_the_reactants_eV": {"rev-vdW-DF2": 1.11, "r²SCAN+rVV10": 1.06, "optB88-vdW": 1.17, "RPBE": 0.92, "range": "0.25 eV, 23% of their mean size (0.11 eV without RPBE)"}, "reaction_energy_eV": {"rev-vdW-DF2": 0.45, "r²SCAN+rVV10": 0.37, "optB88-vdW": 0.47, "RPBE": 0.21, "range": "0.26 eV, 69% of their mean size (0.10 eV without RPBE)", "signs": "agree"}, "rates": {"about": "By transition-state theory, at kT/h over the highest in free energy of the top and the two sides, with no tunnelling, diffusion or count of equivalent paths. Where two fragments meet, a constant is per site, and is to be multiplied by both coverages. The adsorbate's atoms vibrate harmonically on a rigid slab, with imaginary modes and those under 50 cm⁻¹ raised to that, which understates the entropy of what is loosely bound.", "°C": [200, 300, 400], "forward": {"rev-vdW-DF2_zero_point_change_to_the_top_eV": -0.21, "rev-vdW-DF2_prefactor_over_the_top_at_300_°C_per_s": "1.1e+14", "log10_rate_constant_per_s": {"rev-vdW-DF2": [4.2, 6.0, 7.3], "r²SCAN+rVV10": [4.8, 6.5, 7.7], "optB88-vdW": [3.6, 5.5, 6.9], "RPBE": [6.3, 7.7, 8.8], "range": [2.7, 2.2, 1.9], "range_without_RPBE": [1.2, 1.0, 0.8]}}, "backward": {"rev-vdW-DF2_zero_point_change_to_the_top_eV": -0.06, "rev-vdW-DF2_prefactor_over_the_top_at_300_°C_per_s": "5.7e+12", "log10_rate_constant_per_s": {"rev-vdW-DF2": [6.3, 7.4, 8.3], "r²SCAN+rVV10": [6.0, 7.2, 8.1], "optB88-vdW": [5.8, 7.1, 7.9], "RPBE": [5.8, 7.0, 7.9], "range": [0.5, 0.4, 0.4], "range_without_RPBE": [0.5, 0.3, 0.4]}}}, "in_rev-vdW-DF2": {"apart": {"CH3CHCH2N(CH3)CH3*": "C to 1 Al; N to 1 Al", "CH3CHCHN(CH3)CH3*": "N to 1 Al", "H*": "H to 1 Al and 1 Cu"}, "along_the_path": {"before": {"eV_against_the_top_on_the_structures_mesh": -0.46, "parting_C7–H9_Å": 1.13, "bonded": "C to 1 Al"}, "top": {"eV_against_the_top_on_the_structures_mesh": 0.0, "parting_C7–H9_Å": 1.66, "bonded": "C to 1 Al; H to 1 Cu"}, "after": {"eV_against_the_top_on_the_structures_mesh": -0.31, "parting_C7–H9_Å": 2.5, "bonded": "C to 1 Al; H to 1 Al and 1 Cu"}}, "at_the_top": {"bonds_to_the_slab_Å": {"C5–Al(s)": [2.06], "H9–Cu(s)": [1.7]}, "own_bonds_Å": {"C1–C5": 1.54, "C5–C7": 1.48, "C7–N10": 1.36, "N10–C11": 1.45, "N10–C15": 1.46}, "bader_charge_e": -0.62, "bader_charges_e": {"C1": 0.02, "C5": -0.51, "C7": 0.44, "N10": -1.06, "C11": 0.33, "C15": 0.33}, "work_function_eV": {"clean": 4.6, "with_it": 3.65}, "d_band_centre_of_the_bonded_atoms_when_clean_eV": -3.3, "largest_move_of_a_slab_atom_Å": 0.18, "wavenumbers_cm-1": "659i 46 58 65 95 108 160 192 196 223 236 256 353 420 447 574 607 737 817 837 904 927 1017 1030 1063 1070 1094 1112 1136 1207 1233 1272 1352 1357 1385 1390 1424 1424 1429 1435 1444 1448 1490 2844 2863 2903 2948 2966 2983 2995 3001 3006 3046 3055", "structure_Å": "C1 0.00 0.00 2.55; H2 0.87 0.52 2.13; H3 0.04 0.12 3.65; H4 0.12 -1.07 2.32; C5 -1.31 0.55 1.97; H6 -2.17 -0.01 2.38; C7 -1.44 2.00 2.23; H8 -0.51 2.57 2.09; H9 -2.02 2.61 0.80; N10 -2.29 2.56 3.12; C11 -3.60 1.98 3.36; H12 -4.24 2.13 2.47; H13 -4.06 2.47 4.22; H14 -3.52 0.90 3.56; C15 -2.24 4.01 3.24; H16 -2.65 4.32 4.21; H17 -1.21 4.37 3.14; H18 -2.85 4.48 2.44; Al(s) -1.62 0.29 -0.05; Cu(s) -3.24 2.24 -0.32"}}, "run_times": ["a search for a fragment's poses with the learned potential PET-MAD (90 atoms): 843 s on 16 vCPUs (Intel Xeon).", "a search for a step's saddles with the learned potential PET-MAD (90 atoms): 1,150 s on 16 vCPUs (AMD EPYC).", "rev-vdW-DF2 search for a saddle and its ends in our DFT code, with the learned potential PET-MAD choosing the steps, 2 runs (90 atoms): 349 to 1,416 s each on 16 vCPUs (AMD EPYC, Intel Xeon).", "rev-vdW-DF2 relaxation of a slab in our DFT code (72 atoms): 53 s on 16 vCPUs (Intel Xeon).", "rev-vdW-DF2 single point on a slab in our DFT code, with a search for lower electronic states, 3 runs (72 to 90 atoms): 18 to 295 s each on 16 vCPUs (AMD EPYC, Intel Xeon).", "r²SCAN+rVV10 single point on a slab in our DFT code, with a search for lower electronic states, 2 runs (72 to 90 atoms): 279 to 322 s each on 16 vCPUs (Intel Xeon).", "optB88-vdW single point on a slab in our DFT code, with a search for lower electronic states, 2 runs (72 to 90 atoms): 32 to 44 s each on 16 vCPUs (AMD EPYC, Intel Xeon).", "RPBE single point on a slab in our DFT code, with a search for lower electronic states, 2 runs (72 to 90 atoms): 27 to 41 s each on 16 vCPUs (AMD EPYC).", "searches for saddles and their ends with a learned potential, and not DFT (90 atoms): 47 s on one shared H100.", "rev-vdW-DF2 force constants of an adsorbate by finite differences in our DFT code, 3 runs (90 atoms): 602 to 1,144 s each on 16 vCPUs (Intel Xeon)."]}